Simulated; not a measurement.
{"formula": "MnAu3", "space_group": "I4/mmm", "property": "magnetic moments under pressure", "method": {"name": "r²SCAN, from cells of slightly less and more volume with the shape and atoms relaxed, at 0 K", "program": "dft", "known_error": "In our tests of r²SCAN on three strongly magnetic metals, the net moment's fall with pressure was within 12% of the measured one in two of them, but three times too small in YFe₂, and in 29 crystals whose d ln m/d ln V was 1 or more, another meta-GGA found no magnetic order in half, and typically differed by a factor of two in the rest."}, "notes": ["The values leave out spin–orbit coupling.", "The remaining notes are on the crystal's structure and ground state.", "r²SCAN can give a metal moments that are too large, or that the real one lacks, and can choose the wrong order."], "caution": "The crystal's structure or ground state is in some doubt; see the notes after the results.", "values": {"log_moment_slope_with_log_volume": 0.28, "hydrostatic_bulk_modulus_GPa": 138}, "structure": {"cell": {"a": 4.091, "c": 8.123}, "sites": [["Mn", "2a", 0, 0, 0], ["Au", "2b", 0, 0, 0.5], ["Au", "4d", 0, 0.5, 0.25]], "relaxed_in": "r²SCAN", "starting_structure": "a calculated one from the Alexandria database"}, "ground_state": {"method": "r²SCAN", "program": "dft", "energy_above_hull_meV_per_atom": 16, "magnetic_order": "antiferromagnetic"}, "notes_on_the_results": {"notes": ["With 2% less and more volume (steps of 0.02 in ln V), and the shape and atoms relaxed, in the same magnetic order, the pressure changes by +2.91 and −2.60 GPa, which is a bulk modulus of 138 GPa. Each 1% of volume changes a by 0.40% and c by 0.21%.", "The integral of the spin density's size, which is 1.19 μB per atom, changes by −0.56% when squeezed and by +0.54% when stretched, so d ln m/d ln V is 0.28.", "The remaining notes are on the crystal's structure and ground state.", "Another structure of this formula, one from OQMD in space group Pmmn, lies 6 meV per atom below the crystal.", "In its magnetic order, a distortion strains the crystal by up to 0.5%, which is averaged out in the structure that is given."]}, "run_times": {"this_property": ["r²SCAN relaxation in a fixed cell, 9 runs (8 atoms, 720 k-points, spin-polarised): from 22 s (1 step) to 74 s (3 steps) on 16 vCPUs (Intel Xeon), summing to 7.5 min."]}}